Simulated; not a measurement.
{"formula": "Fe3NiP8", "space_group": "P2/m", "property": "electric field gradients and quadrupole couplings", "method": {"name": "r²SCAN", "program": "our DFT code", "known_error": "In our tests on 74 crystals, none a known magnet or with a U, 83 quadrupole couplings lay typically 10% from the measured ones, but small ones can be far off, and in four salts with nearly degenerate d orbitals Fe's Mössbauer splittings were mostly 1.6 to 3 times too large."}, "notes": ["The gradients are for atoms at rest. Vzz is the tensor's principal value of largest size. A coupling is the size of eQVzz/h, for the isotope's tabulated quadrupole moment Q (Stone, IAEA, INDC(NDS)-0833, 2021). A site's number counts its element's sites in the structure's order.", "The gradient at Ni is less sure than the known error says. In our repeats of gradients over 0.3 × 10²¹ V/m² that passed our other checks, our DFT code's and VASP's sizes differed by over a quarter at 17 of 48 sites of Ni and 12 of 44 of Ir, against 4% of all others.", "The gradients are those of the magnetic state, whose order, uneven filling of the orbitals or slight distortion can give a site a gradient or an asymmetry that the structure's symmetry forbids. Where it makes a site's atoms differ, the largest is given. An NQR line leaves out the hyperfine field of that order, which would split it.", "The remaining notes are on the crystal's structure and ground state.", "r²SCAN puts the magnetic metals Cr, Fe and Co too low in energy beside many of their compounds, so one that has been made can seem unstable, most of all where that element is among its competing phases.", "r²SCAN can give a metal moments that are too large, or that the real one lacks, and can choose the wrong order."], "caution": "Some of these results are doubtful; see the notes after them.", "values": {"sites": {"Fe1": {"Vzz_1e21_V_per_m2": 12.1, "asymmetry": 0.91}, "Fe2": {"Vzz_1e21_V_per_m2": 6.54, "asymmetry": 0.92}, "Ni": {"Vzz_1e21_V_per_m2": 2.08, "asymmetry": 0.61, "Vzz_axis": "at 38° to its shortest bond (to P)", "isotope": "61Ni", "quadrupole_coupling_size_MHz": 8.16, "highest_NQR_line_MHz": 4.33}, "P1": {"Vzz_1e21_V_per_m2": -5.38, "asymmetry": 0.45}, "P2": {"Vzz_1e21_V_per_m2": -8.16, "asymmetry": 0.33}, "P3": {"Vzz_1e21_V_per_m2": -7.65, "asymmetry": 0.66}, "P4": {"Vzz_1e21_V_per_m2": -7.69, "asymmetry": 0.57}}}, "structure": {"cell": {"a": 4.892, "b": 2.81, "c": 11.228, "beta": 89.96}, "sites": [["Fe", "1a", 0, 0, 0], ["Fe", "2n", 0.5, 0.5, 0.7488], ["Ni", "1c", 0, 0, 0.5], ["P", "2m", 0.1743, 0, 0.6894], ["P", "2m", 0.1767, 0, 0.1842], ["P", "2n", 0.327, 0.5, 0.9346], ["P", "2n", 0.3322, 0.5, 0.4331]], "relaxed_in": "r²SCAN", "starting_structure": "a guess, made by putting other elements into another crystal's structure, and relaxing or resizing it with learned potentials"}, "ground_state": {"method": "r²SCAN", "program": "our DFT code", "energy_above_hull_meV_per_atom": 16, "magnetic_order": "antiferromagnetic", "kind_of_order_is_decided_in_this_method": false}, "notes_on_the_results": {"notes": ["By Löwdin's projections, Ni's d orbitals hold 8.75 electrons, and dxy + dx²−y² − (dxz + dyz)/2 − dz² is +0.11, with z along the axis of Vzz. These counts move charge from anions to cations, so they compare only between sites with like neighbours, and to about 0.03 electron. A positive imbalance makes Vzz more positive, but uneven p orbitals, which aren't counted, often outweigh it.", "At Fe1, Fe2, P1, P2, P3 and P4, a coarser mesh of k-points may change the gradient by up to a quarter, or by 0.04 × 10²¹ V/m² where it is small.", "Where the asymmetry is near 1, Vzz's sign and axis say little.", "The remaining notes are on the crystal's structure and ground state.", "The magnetic order is undecided, since the lowest states are too close to rank with confidence."]}, "run_times": {"this_property": ["Our DFT code, r²SCAN single point with electric field gradients, 2 runs (12 atoms, spin-polarised): 63 s (546 k-points) and 2.0 min (1,152 k-points) on 16 vCPUs (AMD EPYC).", "Our DFT code, r²SCAN single point (12 atoms, 546 k-points, spin-polarised): 67 s on 16 vCPUs (AMD EPYC).", "Together these used 66 vCPU-minutes."]}}